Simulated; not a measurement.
{"fragment": "CF3C(O)CC(CF3)O", "formula": "C5O2F6", "face": "Ir(211)", "about": "Part of a network of reactions for the thermal atomic layer deposition of Ir on itself. The slab was cut from the crystal at rev-vdW-DF2's lattice (a = 3.859 Å), and is 8.5 Å thick, with its lowest 50% of atoms held. It has (111) terraces three atoms wide, between (100) steps. In rev-vdW-DF2's tests of this slab with Cl, CO and an adatom, a finer k-mesh than the energies' moved an energy of adsorption by up to 0.008 eV (0.4%), a wider cell (where the site was the same) by 0.009 eV (0.5%), and more held layers by 0.02 eV (1.2%), where the percentages are of those energies' mean size.", "method": "Plane-wave PAW DFT. rev-vdW-DF2 made the structures and vibrations, from starts that learned potentials proposed, and r²SCAN+rVV10, optB88-vdW and RPBE are single points on those structures. optB88-vdW is close kin to rev-vdW-DF2, so their agreement shows little, and RPBE has no dispersion, so it binds large fragments too weakly. A star marks what is adsorbed. Each fragment is alone in its cell on a clean face, where a film that grows is crowded and rough. Energies are electronic, with no zero-point energy unless they say so. The slab is Ir120, with its lowest 60 atoms held, in a cell of 1.82 nm² by 27.5 Å, with a dipole correction. Its k-mesh is 2×2 shifted for structures and 2×2 shifted for energies, which are extrapolated from a Gaussian smearing of 0.2 eV. Each energy had a search for lower electronic states. rev-vdW-DF2's also tested for a magnet, and the other methods have spin only where it found one. Free molecules and solids were relaxed in rev-vdW-DF2 too, in cells and meshes of their own, and each method has one cutoff for them and the slab. Atoms count as bonded within 1.22 times the sum of their covalent radii plus 0.1 Å, and hollows of different stacking aren't told apart. Wavenumbers are with the slab held still, so by the reduced mass the stretch of a bond to one of its atoms is too low, by up to about half where that atom is much the lighter.", "search": "The learned potential PET-MAD relaxed 112 starts, which were made by docking it at random sites. It then tried 96 changes to the lowest. Another learned potential relaxed 144 more starts. DFT relaxed 4 of the proposed structures.", "known_errors": ["Against 9 binding energies of H, O and small molecules on Ru, Rh and Ir, derived from measurements, the mean absolute error was 0.33 eV (29% of the mean size) in rev-vdW-DF2, 0.49 (43%) in r²SCAN+rVV10, 0.33 (29%) in optB88-vdW and 0.29 (25%) in RPBE. In rev-vdW-DF2, all of them were too strong. RPBE's error is mostly that of NH₃ and two alkanes, which it binds too weakly or not at all. In rev-vdW-DF2, 7 differences between them of over 0.2 eV (0.61 on average) were 25% off, and 100% had the right sign. So rev-vdW-DF2 missed our pass mark (0.2 eV and 25%, with differences under 50% off and 85% right in sign). Trends between faces are barely tested. No measured case had a halogen, a precursor or a large ligand, or was on Mo or a compound.", "A random 75 early fragments were searched again, about three times as hard and from another seed. In rev-vdW-DF2 that found a state over 0.1 eV lower (3% of a mean formation energy) in 6 of them, by at most 0.8 eV. The larger ones among them had had about 50 to 65 starts on PET-MAD, where later ones have 112."], "first_starts_that_became_something_else_on_PET-MAD": {"CF3C(O)CC(CF)O* + 2 F*": 2, "CF3CC(O)C(CF3)O*": 1}, "formation_energy_eV": {"reaction": "2 H2O(g) + 5 CH4(g) + 6 HF(g) → CF3C(O)CC(CF3)O* + 15 H2(g)", "rev-vdW-DF2": 8.19, "r²SCAN+rVV10": 8.62, "optB88-vdW": 7.88, "RPBE": 10.91, "range": "3.03 eV, 34% of their mean size (0.74 eV without RPBE)", "signs": "agree"}, "in_rev-vdW-DF2": {"bonded": "O to 1 Ir (×2); C to 1 Ir", "bonds_to_the_slab_Å": {"O1–Ir(s)": [2.02], "C3–Ir(s)": [2.0], "O5–Ir(s)": [2.03]}, "own_bonds_Å": {"O1–C2": 1.28, "C2–C3": 1.42, "C3–C4": 1.42, "C4–O5": 1.29, "C4–C6": 1.54, "C6–F7": 1.35, "C6–F8": 1.35, "C6–F9": 1.36, "C2–C10": 1.54, "C10–F11": 1.35, "C10–F12": 1.35, "C10–F13": 1.35}, "bader_charge_e": -0.8, "bader_charges_e": {"O1": -1.02, "C2": 0.78, "C3": -0.16, "C4": 0.77, "O5": -1.02, "C6": 1.78, "F7": -0.63, "F8": -0.61, "F9": -0.62, "C10": 1.78, "F11": -0.61, "F12": -0.61, "F13": -0.63}, "work_function_eV": {"clean": 5.53, "with_it": 5.82}, "d_band_centre_of_the_bonded_atoms_when_clean_eV": -1.9, "largest_move_of_a_slab_atom_Å": 0.07, "wavenumbers_cm-1": "18 34 57 65 75 87 107 138 158 187 199 254 277 287 329 382 473 490 497 503 504 585 587 666 693 697 707 774 849 1064 1083 1092 1131 1138 1147 1249 1284 1382 1408", "poses_and_their_eV_above_it_on_the_structures_mesh": [["O to 1 Ir (×2); C to 1 Ir", 0.0], ["O to 1 Ir (×2); C to 2 Ir; C to 1 Ir", 0.55]], "structure_Å": "O1 0.00 0.00 2.03; C2 0.38 -1.09 2.59; C3 0.74 -2.27 1.90; C4 1.50 -3.36 2.38; O5 1.44 -4.55 1.89; C6 2.67 -3.25 3.37; F7 2.88 -1.97 3.77; F8 2.49 -4.01 4.46; F9 3.81 -3.66 2.75; C10 0.17 -1.00 4.12; F11 0.99 -0.09 4.68; F12 -1.11 -0.62 4.37; F13 0.35 -2.19 4.73; Ir(s) -0.36 0.28 0.06; Ir(s) 0.09 -2.41 0.02; Ir(s) 0.72 -5.06 0.06"}, "run_times": ["a search for a fragment's poses with the learned potential PET-MAD (133 atoms): 1,369 s on 16 vCPUs (AMD EPYC).", "relaxations with a learned potential, and not DFT (133 atoms): 45 s on one shared H100.", "rev-vdW-DF2 relaxation of a slab, 5 runs (120 to 133 atoms): 117 to 1,934 s each on 16 vCPUs (AMD EPYC, Intel Xeon).", "rev-vdW-DF2 single point on a slab, with a search for lower electronic states, 3 runs (120 to 133 atoms): 104 to 699 s each on 16 vCPUs (AMD EPYC).", "r²SCAN+rVV10 single point on a slab, with a search for lower electronic states, 2 runs (120 to 133 atoms): 311 to 897 s each on 16 vCPUs (AMD EPYC, Intel Xeon).", "optB88-vdW single point on a slab, with a search for lower electronic states, 2 runs (120 to 133 atoms): 120 to 190 s each on 16 vCPUs (AMD EPYC, Intel Xeon).", "RPBE single point on a slab, with a search for lower electronic states, 2 runs (120 to 133 atoms): 76 to 98 s each on 16 vCPUs (AMD EPYC).", "rev-vdW-DF2 force constants of an adsorbate by finite differences in the DFT code, 3 runs (133 atoms): 1,025 to 1,635 s each on 16 vCPUs (AMD EPYC)."]}